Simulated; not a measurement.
{"formula": "Sr3Au8Ga3", "space_group": "C2/m", "property": "orbital make-up of the electronic states", "method": {"name": "r²SCAN, with Löwdin's projections of the states", "program": "our DFT code", "known_error": "In our tests on 61 crystals, our DFT code and VASP agreed within 0.05 eV on a centre and 1 point on a share nine times in ten, but another choice of orbitals often changes a share by 10 to 60% of itself, and typically moves a centre by 0.1 eV, or by 0.3 for an early metal's d and 0.7 for a metal's p."}, "notes": ["Our DFT code projects the states on free atoms' orbitals, made orthogonal by Löwdin's method, and our own script averages over energy, so counts and shares are approximate.", "A shell's centre is the mean energy of the middle 80% of its filled states, over all its element's atoms, and its marks are the means around their 10% and 90% points. Its count includes its share of the bonds, so a formally empty shell has one too.", "Energies are from the Fermi level, and states are counted down to −12 eV, or −17 for Ga 4s and Ga 4p. A shell may have gaps between its marks, so its centre is a mean and needn't be a level. Weight in a distant band can pull a mark far out, and the centre too.", "Densities of states are of both spins, and are converged to about 5%, except beside narrow peaks and in dips. Those at the Fermi level are averaged over about 0.1 eV, so beside a steep edge they take in its tail.", "The rest of the states lies in shells that aren't named, such as most elements' outer s, or in no orbital, as between the atoms. Most metals' empty p shells aren't projected on, so their neighbours' counts and shares take in part of that weight.", "The empty d shell of Sr is projected on for the shares, and not for the counts.", "The d shell of Sr is wide enough to take in part of the neighbours' states, so its weight at the Fermi level can be too high.", "These states are calculated without spin–orbit coupling, which would split Au 5d."], "values": {"filled_shells": {"Au 5d": {"electrons_per_atom": 9.7, "centre_eV": -4.71, "lower_mark_eV": -6.0, "upper_mark_eV": -3.4}, "Ga 4s": {"electrons_per_atom": 1.5, "centre_eV": -6.48, "lower_mark_eV": -9.0, "upper_mark_eV": -1.3}, "Ga 4p": {"electrons_per_atom": 2.6, "centre_eV": -3.29, "lower_mark_eV": -6.5, "upper_mark_eV": -0.3}}, "states_at_the_fermi_level_per_eV_per_atom": 0.39, "mean_states_per_eV_per_atom_in_ranges_from_the_fermi_level": {"−1.5 to 0 eV": 0.31, "−0.3 to 0 eV": 0.38, "0 to 0.3 eV": 0.38, "0 to 1.5 eV": 0.36}, "shares_at_the_fermi_level_percent": {"Ga 4p": 35, "Sr 4d": 24, "Au 5d": 12, "Ga 4s": 4, "the rest": 25}, "states_at_the_fermi_level_per_eV_per_atom_of_its_element": {"Sr 4d": 0.44, "Au 5d": 0.079, "Ga 4s": 0.08, "Ga 4p": 0.63}}, "structure": {"cell": {"a": 16.811, "b": 4.596, "c": 9.197, "beta": 121.48}, "sites": [["Sr", "2a", 0, 0, 0], ["Sr", "4i", 0.2936, 0, 0.3304], ["Au", "4i", 0.1134, 0, 0.3931], ["Au", "4i", 0.1403, 0, 0.8452], ["Au", "4i", 0.3567, 0, 0.7492], ["Au", "4i", 0.4849, 0, 0.307], ["Ga", "2c", 0, 0, 0.5], ["Ga", "4i", 0.3256, 0, 0.9929]], "relaxed_in": "r²SCAN", "starting_structure": "a calculated one from the Alexandria database"}, "ground_state": {"method": "r²SCAN", "program": "our DFT code", "energy_above_hull_meV_per_atom": 24, "magnetic_order": "none"}, "notes_on_the_results": {"notes": ["Within 1.5 eV of the Fermi level the density of states, per eV and atom and averaged over about 0.1 eV, is highest (0.45) at the upper end of that range. Within 1.5 eV of the Fermi level it is lowest (0.20) at −1.10 eV."]}, "run_times": {"this_property": ["Our DFT code, r²SCAN single point with density of states, 2 runs (14 atoms, 9×9×9 k-mesh, 16×16×16 k-mesh for the density of states): 3.4 to 5.8 min each on 16 vCPUs.", "Of these, the runs added for the analysis of the shells (methods run: r²SCAN) used 54 vCPU-minutes.", "Of these, the runs added for the analysis of the Fermi level (methods run: r²SCAN) used 94 vCPU-minutes.", "A calculation may also rest on runs that weren't added for it."]}}